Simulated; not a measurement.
{"formula": "La2In3Sn", "space_group": "Pmm2", "property": "optical response and colour of a metal", "method": {"name": "r²SCAN", "program": "dft", "known_error": "In our tests on 21 metals, its reflectance near 633 nm missed the measured one by 4 percentage points in the median, but by 19 to 28 in copper, TiN and AuAl₂, and in an earlier test by 38 in VN."}, "notes": ["The spectrum is that of independent particles, without local fields or spin–orbit coupling. The free electrons' damping isn't calculated, but taken as 0.1 eV. The transitions between bands are smeared by 0.1 eV, and their lifetimes, which would smooth peaks and dips, are left out.", "A reflectance is a flat surface's at normal incidence, and the colour is that of its mirror reflection in daylight. They and ε are means over polarisations. The film is free-standing and has that mean ε, and the sunlight is AM1.5G. The sphere is far smaller than the wavelength, and a value for a range is a mean over photon energy. The dip is the lowest clear local minimum from 390 to 750 nm, and its place is only rough.", "r²SCAN misplaces the f levels of La, so the transitions from or to them are unreliable.", "The lowest plasmon is taken as the first energy at which ε₁ rises through zero with an ε₂ under 2, or under 5 if that zero is sharp. The strongest peak of energy loss can lie far higher. Over 8 eV ε₁ often grazes zero, so the plasmon can be many eV wide, and another zero could have counted. Its energy hasn't been tested against measurement."], "structure": {"cell": {"a": 4.471, "b": 4.777, "c": 8.264}, "sites": [["La", "1a", 0, 0, 0], ["La", "1b", 0, 0.5, 0.4901], ["In", "1c", 0.5, 0, 0.3335], ["In", "1c", 0.5, 0, 0.665], ["In", "1d", 0.5, 0.5, 0.8238], ["Sn", "1d", 0.5, 0.5, 0.1592]], "relaxed_in": "r²SCAN", "starting_structure": "a calculated one from the Alexandria database"}, "values": {"unscreened_plasma_energy_of_free_electrons_eV": 3.3, "least_unscreened_plasma_energy_over_polarisations_eV": 2.78, "polarisation_of_plasmon_and_onset": "along b", "lowest_plasmon_eV": 11.95, "interband_onset_eV": null, "reflectance_percent": {"450 nm": 47, "550 nm": 46, "633 nm": 50, "650 nm": 52}, "permittivity_at_633_nm": {"ε1": -1.1, "ε2": 15}, "dip_in_reflectance": {"wavelength_nm": 520, "reflectance_percent": 45}, "interband_ε2": {"0.5 eV": 12, "0.75 eV": 13, "1 eV": 25, "1.25 eV": 36, "1.5 eV": 33, "2 eV": 14, "3 eV": 16, "5 eV": 8.3}, "plasmonic_quality_−ε1/ε2_at_633_nm": 0.07, "colour_CIELAB": {"L*": 74, "a*": 3, "b*": -1, "C*": 3}, "sunlight_absorbed_by_an_opaque_piece_percent": 46, "daylight_through_a_10_nm_film_percent": 30, "width_of_hyperbolic_range_eV": 0.0, "absorption_of_a_small_sphere_in_water_um2_per_um3": {"400 to 700 nm": 15, "700 to 1350 nm": 4.3}, "mean_interband_ε2_from_800_to_2500_nm": 24}, "ground_state": {"method": "r²SCAN", "program": "dft", "energy_above_hull_meV_per_atom": 63, "magnetic_order": "none"}, "notes_on_the_results": {"notes": ["The free electrons' plasma energy is 3.30 eV (2.8 along a, 3.6 along b and 3.4 along c). The plasmon is given for light polarised along b, where the crystal conducts best. That polarisation's ε₁ first rises through zero at 0.64 eV, but with an ε₂ of 16 that is too damped to count as a plasmon. The lowest zero that is sharp, or has little loss, is the plasmon at 11.95 eV.", "Up to 8 eV, the mean ε₂ of the transitions between bands has a local peak of 36 at 1.3 eV. For light polarised along b, the ε₂ of the transitions between bands is already over 1 at 0.3 eV, the lowest energy that is looked at, so no onset is given. A clear window, in which it stays under 1 just above the plasmon, is looked for only where the plasmon lies under 5 eV.", "At 633 nm, by axis, ε is 0.99 + 13i along a, −1.3 + 15i along b and −2.9 + 16i along c. Depending on the polarisation, it reflects 45% along a, 51% along b and 54% along c, a contrast of 9 points.", "The absorption of a small sphere of it in water has no strong, clear peak between 0.5 and 5 eV, but rises to 58 μm² per μm³ by 5 eV. The sphere's plasmon needs ε₁ near −3.5 and a small ε₂.", "From 2.88 eV to 4.05 eV, ε₁ is negative for one polarisation and positive for another, and that is the widest of several such stretches. But to count as hyperbolic it has to be larger in size than ε₂ in both, and no such range is 0.05 eV wide. Within that stretch it comes nearest at 3.02 eV, where ε is 2.0 + 12i along a, −2.9 + 18i along b and −1.3 + 19i along c."]}, "run_times": {"this_property": ["r²SCAN single point with independent-particle optics (6 atoms, 336 k-points, 168-point k-mesh for the optics, 112 bands, k·p interpolation between the k-points): 1.8 min on 4 vCPUs (AMD EPYC)."]}}